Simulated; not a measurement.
{"formula": "CsNaWS4", "space_group": "P2_1/m", "property": "relaxed structure and formation energy", "method": {"name": "r²SCAN+rVV10", "program": "dft"}, "notes": ["A learned potential took the relaxation's first steps, and DFT finished it. No distortion of lower symmetry was looked for, except any that an order of spins or orbitals brings, so the crystal may be unstable against one.", "The values with spin–orbit coupling rest on a further run, with no atom moved. All the others leave it out.", "The hull is built from a list of measured and predicted phases of these elements, in the same method. Most of those were relaxed by a learned potential and then loosely by DFT, which in a few left the potential's cell as it was.", "In our tests the cohesive energies of 22 transition metals missed by 0.4 eV per atom on average, and a compound carries its elements' errors in proportion.", "A label such as S1 counts that element's sites, in the structure's order.", "The formation energy is relative to bcc Cs, bcc Na, bcc W and orthorhombic S₈.", "Our list of phases has no other structure of this formula, so none was compared.", "The gap in r²SCAN+rVV10 is typically 20 to 30% too narrow, by our tests."], "structure": {"cell": {"a": 6.347, "b": 6.993, "c": 9.66, "beta": 110.32}, "sites": [["Cs", "2e", 0.1983, 0.25, 0.4181], ["Na", "2e", 0.2833, 0.25, 0.966], ["W", "2e", 0.6895, 0.25, 0.817], ["S", "2e", 0.8936, 0.25, 0.6736], ["S", "2e", 0.8978, 0.25, 0.05], ["S", "4f", 0.5304, 0.4981, 0.2283]], "relaxed_in": "r²SCAN+rVV10", "before_relaxation": {"source": "a calculated one from the Alexandria database", "space_group": "P2_1/m", "cell": {"a": 6.765, "b": 7.173, "c": 9.578, "beta": 107.89}, "sites": [["Cs", "2e", 0.2198, 0.25, 0.4268], ["Na", "2e", 0.2722, 0.25, 0.9555], ["W", "2e", 0.7088, 0.25, 0.8254], ["S", "2e", 0.9017, 0.25, 0.6751], ["S", "2e", 0.9033, 0.25, 0.0554], ["S", "4f", 0.4972, 0.503, 0.2156]]}}, "values": {"formation_energy_eV_per_atom": -1.091, "energy_above_hull_meV_per_atom": 4, "cohesive_energy_eV_per_atom": 4.32, "band_gap_eV": 2.07, "gap_is_direct": false, "least_direct_gap_eV": 2.23, "density_g_per_cm3": 3.87, "volume_Å3_per_atom": 28.72, "magnetic_order": "none", "formation_energy_with_spin_orbit_eV_per_atom": -1.083, "band_gap_with_spin_orbit_eV": 2.07, "least_direct_gap_with_spin_orbit_eV": 2.23, "dimensions_of_bonding": 3, "is_polar": false, "nearest_neighbours_Å": {"W–S": 2.18, "Na–S": 2.83, "Cs–S": 3.4}, "neighbours": {"Cs": "11 S (8 at 3.40 to 3.69 and 3 at 4.24 to 4.35 Å) and 3 W (1 at 4.03 and 2 at 4.36 Å)", "Na": "6 S at 2.83 to 3.09 Å [NaS₆ trigonal prism; 3 more S at 3.67 to 3.70 Å]", "W": "4 S (1 at 2.18 and 3 at 2.20 Å) [WS₄ tetrahedron]", "S1": "1 W at 2.20 Å, 1 Na at 3.04 Å and 4 Cs (2 at 3.60, 1 at 3.63 and 1 at 4.24 Å)", "S2": "1 W at 2.18 Å, 1 Na at 2.83 Å and 1 Cs at 3.40 Å", "S3": "1 W at 2.20 Å, 2 Na at 3.02 and 3.09 Å and 3 Cs (1 at 3.67, 1 at 3.69 and 1 at 4.35 Å)"}, "shortest_distances_of_other_pairs_Å": {"Na–W": 3.36}, "lowest_mixture_of_other_formulas": [{"formula": "Cs2WS4", "space_group": "Pnma", "share_of_atoms": 0.5, "formation_energy_eV_per_atom": -1.219, "structure_is_from": "the Materials Project"}, {"formula": "Na2S2", "space_group": "P6_3/mmc", "share_of_atoms": 0.286, "formation_energy_eV_per_atom": -1.01, "structure_is_from": "the Materials Project"}, {"formula": "WS2", "space_group": "P6_3/mmc", "share_of_atoms": 0.214, "formation_energy_eV_per_atom": -0.916, "structure_is_from": "the Materials Project"}], "energy_above_that_mixture_meV_per_atom": 4}, "notes_on_the_results": {"notes": ["Through its 6 S, Na shares edges with 2 Na and 2 W, and corners with 2 W. Through its 4 S, W shares edges with 2 Na, and corners with 2 Na. That count leaves out Cs.", "No moments survive from a start with parallel spins.", "The band gap is indirect, from a point near k = (0.43, 0, −0.43) to Γ. The least direct gap lies at a point near k = (0.16, 0, −0.11). Here k is in the reciprocal axes of the conventional cell."], "on_the_method": {"known_error": "On compounds with a large volume per atom in our tests, it missed measured formation enthalpies by 0.06 eV per atom and volumes by 1.7% on average. Its competing phases and elements may have used any of our builds. Put on one zero, their energies agreed within 0.13 meV per atom in nine of ten, but about one magnetic run in fifty ended in another state."}}, "run_times": {"relaxation_and_ground_state": ["The learned potential PET-MAD, first guess at the structure, which DFT may not use (14 atoms): 12 s on 4 vCPUs (Intel Xeon).", "r²SCAN+rVV10 single point, 2 runs (14 atoms): 10 s (18 k-points) and 12 s (24 k-points, spin-polarised) on 4 vCPUs (AMD EPYC).", "r²SCAN+rVV10 single point (14 atoms, 96 k-points): 5 s on 16 vCPUs (AMD EPYC).", "r²SCAN+rVV10 relaxation (14 atoms, 24 k-points, 7 steps): 9 s on 16 vCPUs (AMD EPYC).", "r²SCAN+rVV10 single point with band energies, 3 runs (14 atoms, 24 k-points): from 9 s (bands at 43 k-points) to 15 s (bands at 30 k-points) on 16 vCPUs, summing to 39 s.", "r²SCAN+rVV10 single point with band energies (14 atoms, 24 k-points, bands at 10 k-points): 18 s on 4 vCPUs (AMD EPYC).", "r²SCAN+rVV10+SOC single point with band energies (14 atoms, 18 k-points, bands at 15 k-points): 8 s on 16 vCPUs (AMD EPYC).", "Together these used 20 vCPU-minutes."]}}